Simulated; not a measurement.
{"formula": "ScCoGa5", "space_group": "P4/mmm", "property": "optical response and colour of a metal", "method": {"name": "r²SCAN", "program": "dft", "known_error": "In our tests on 21 metals, its reflectance near 633 nm missed the measured one by 4 percentage points in the median, but by 19 to 28 in copper, TiN and AuAl₂, and in an earlier test by 38 in VN."}, "notes": ["The spectrum is that of independent particles, without local fields or spin–orbit coupling. The free electrons' damping isn't calculated, but taken as 0.1 eV. The transitions between bands are smeared by 0.1 eV, and their lifetimes, which would smooth peaks and dips, are left out.", "A reflectance is a flat surface's at normal incidence, and the colour is that of its mirror reflection in daylight. They and ε are means over polarisations. The film is free-standing and has that mean ε, and the sunlight is AM1.5G. The sphere is far smaller than the wavelength, and a value for a range is a mean over photon energy. The dip is the lowest clear local minimum from 390 to 750 nm, and its place is only rough.", "The lowest plasmon is taken as the first energy at which ε₁ rises through zero with an ε₂ under 2, or under 5 if that zero is sharp. The strongest peak of energy loss can lie far higher. Over 8 eV ε₁ often grazes zero, so the plasmon can be many eV wide, and another zero could have counted. Its energy hasn't been tested against measurement."], "structure": {"cell": {"a": 4.101, "c": 6.562}, "sites": [["Sc", "1a", 0, 0, 0], ["Co", "1b", 0, 0, 0.5], ["Ga", "1c", 0.5, 0.5, 0], ["Ga", "4i", 0, 0.5, 0.3042]], "relaxed_in": "r²SCAN", "starting_structure": "a calculated one from the Materials Project"}, "values": {"unscreened_plasma_energy_of_free_electrons_eV": 4.74, "least_unscreened_plasma_energy_over_polarisations_eV": 3.7, "polarisation_of_plasmon_and_onset": "across c", "lowest_plasmon_eV": 15.03, "interband_onset_eV": null, "reflectance_percent": {"450 nm": 59, "550 nm": 54, "633 nm": 51, "650 nm": 51}, "permittivity_at_633_nm": {"ε1": 8.2, "ε2": 22}, "dip_in_reflectance": {"wavelength_nm": 620, "reflectance_percent": 51}, "interband_ε2": {"0.5 eV": 39, "0.75 eV": 30, "1 eV": 24, "1.25 eV": 24, "1.5 eV": 22, "2 eV": 22, "3 eV": 22, "5 eV": 9.3}, "colour_CIELAB": {"L*": 78, "a*": -1, "b*": -5, "C*": 5}, "sunlight_absorbed_by_an_opaque_piece_percent": 43, "daylight_through_a_10_nm_film_percent": 16, "width_of_hyperbolic_range_eV": 0.0, "absorption_of_a_small_sphere_in_water_um2_per_um3": {"400 to 700 nm": 9.3, "700 to 1350 nm": 5.3}, "mean_interband_ε2_from_800_to_2500_nm": 27}, "ground_state": {"method": "r²SCAN", "program": "dft", "energy_above_hull_meV_per_atom": 0, "magnetic_order": "none"}, "notes_on_the_results": {"notes": ["The free electrons' plasma energy is 4.74 eV (5.2 across c and 3.7 along c). The plasmon is given for light polarised across c, where the crystal conducts best. That polarisation's ε₁ first rises through zero at 1.25 eV, but with an ε₂ of 22 that is too damped to count as a plasmon. The lowest zero that is sharp, or has little loss, is the plasmon at 15.03 eV.", "Up to 8 eV, the mean ε₂ of the transitions between bands has a local peak of 28 at 2.5 eV. For light polarised across c, the ε₂ of the transitions between bands is already over 1 at 0.3 eV, the lowest energy that is looked at, so no onset is given. A clear window, in which it stays under 1 just above the plasmon, is looked for only where the plasmon lies under 5 eV.", "At 633 nm, depending on the polarisation, it reflects 48% across c and 56% along c, a contrast of 7 points by the unrounded values.", "The absorption of a small sphere of it in water has no strong, clear peak between 0.5 and 5 eV, but rises to 57 μm² per μm³ by 5 eV. The sphere's plasmon needs ε₁ near −3.5 and a small ε₂.", "From 0.66 eV to 1.25 eV, ε₁ is negative for one polarisation and positive for another, and that is the widest of several such stretches. But to count as hyperbolic it has to be larger in size than ε₂ in both, and no such range is 0.05 eV wide. Within that stretch it comes nearest at 0.98 eV, where ε is −11 + 23i across c and 15 + 33i along c."]}, "run_times": {"this_property": ["r²SCAN single point with independent-particle optics (7 atoms, 512 k-points, 44 empty bands, k·p interpolation between the k-points): 4.4 min on 4 vCPUs (Intel Xeon 6975P-C)."]}}